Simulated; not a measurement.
{"formula": "Ti5NbMn6", "space_group": "Immm", "property": "magnetic moments under pressure", "method": {"name": "r²SCAN, from cells of slightly less and more volume with the shape and atoms relaxed, at 0 K", "program": "dft", "known_error": "In our tests of r²SCAN on three strongly magnetic metals, the net moment's fall with pressure was within 12% of the measured one in two of them, but three times too small in YFe₂, and in 29 crystals whose d ln m/d ln V was 1 or more, another meta-GGA found no magnetic order in half, and typically differed by a factor of two in the rest."}, "notes": ["r²SCAN can give V, Cr or Mn moments that are too large, or that the real metal lacks, and may then make it far too soft. In one test, on ten metals in which a third or more of the atoms were of those elements and had at least 1 μB, three bulk moduli were 24 to 43% below the measured ones, and the rest within 18%.", "The remaining notes are on the crystal's structure and ground state.", "r²SCAN can give a metal moments that are too large, or that the real one lacks, and can choose the wrong order."], "caution": "Some of these results are doubtful; see the notes after them.", "values": {"log_moment_slope_with_log_volume": 5.47, "hydrostatic_bulk_modulus_GPa": 106}, "structure": {"cell": {"a": 4.265, "b": 6.034, "c": 12.808}, "sites": [["Ti", "2a", 0, 0, 0], ["Ti", "4i", 0, 0, 0.3295], ["Ti", "4j", 0.5, 0, 0.166], ["Nb", "2d", 0.5, 0, 0.5], ["Mn", "4h", 0, 0.2495, 0.5], ["Mn", "8l", 0, 0.2502, 0.1666]], "relaxed_in": "r²SCAN", "starting_structure": "a guess, made by putting other elements into another crystal's structure, and relaxing or resizing it with learned potentials"}, "ground_state": {"method": "r²SCAN", "program": "dft", "energy_above_hull_meV_per_atom": 17, "magnetic_order": "ferrimagnetic"}, "notes_on_the_results": {"notes": ["With 2% less and more volume (steps of 0.02 in ln V), and the shape and atoms relaxed, in the same magnetic order, the pressure changes by +2.41 and −1.82 GPa, which is a bulk modulus of 106 GPa. Each 1% of volume changes a by 0.31%, b by 0.38% and c by 0.32%.", "The integral of the spin density's size, which is 1.34 μB per atom, changes by −10.17% when squeezed and by +11.71% when stretched, so d ln m/d ln V is 5.47. The net moment changes by −0.232 and +0.269 μB per formula unit.", "Its elastic constants didn't settle whether the structure is mechanically stable, and these results are for it with its symmetry kept."]}, "run_times": {"this_property": ["r²SCAN relaxation in a fixed cell, 6 runs (12 atoms, 540 k-points, spin-polarised): from 62 s (3 steps) to 2.2 min (4 steps) on 16 vCPUs (Intel Xeon), summing to 8.8 min."]}}